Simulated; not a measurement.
{"formula": "NaMgScBr6", "space_group": "P-31c", "property": "refractive index and optical absorption", "method": {"name": "r²SCAN+rVV10 by independent particles, moved to HSE06's gap, without excitons, local fields, phonons or spin–orbit coupling", "program": "dft", "known_error": "In our tests on 54 crystals with direct gaps over 1.2 eV, it missed the refractive index measured below the gap by 3% on average, while Abbe numbers were about a quarter too high, and absorption near the edge was often only half the measured."}, "notes": ["The onsets rest on HSE06's gap, which is too narrow in such halides, and leave out excitons, which lower a real edge and so take back part of that error. In our tests on five, that gap lay from 1.5 eV under the measured edge of absorption to 0.3 above it.", "The remaining notes are on the crystal's structure and ground state.", "The gap of a halide in r²SCAN+rVV10 is typically 25 to 35% too narrow, by our tests."], "caution": "Some of these results are doubtful; see the notes after them.", "values": {"refractive_index_at_long_wavelengths": 1.86, "electronic_permittivity": 3.45, "refractive_index_at_589_nm": 1.91, "refractive_index_at_589_nm_by_polarisation": {"across c": 1.91, "along c": 1.89}, "birefringence_at_long_wavelengths": 0.019, "birefringence_at_589_nm": 0.021, "abbe_number": 25, "onset_of_direct_absorption_at_1_per_μm_eV": 4.56, "onset_above_band_gap_eV": 0.03, "onset_of_direct_absorption_at_10_per_μm_eV": 4.67, "direct_absorption_at_589_nm_per_μm": 0, "efficiency_of_an_ideal_solar_cell_0.5_μm_thick_by_direct_absorption_percent": 0.0}, "structure": {"cell": {"a": 6.765, "c": 12.804}, "sites": [["Na", "2b", 0, 0, 0], ["Mg", "2c", "1/3", "2/3", 0.25], ["Sc", "2d", "2/3", "1/3", 0.25], ["Br", "12i", 0.0016, 0.3578, 0.6315]], "relaxed_in": "r²SCAN+rVV10", "starting_structure": "a calculated one from the Alexandria database"}, "ground_state": {"method": "r²SCAN+rVV10", "program": "dft", "energy_above_hull_meV_per_atom": 9, "magnetic_order": "none"}, "notes_on_the_results": {"notes": ["Every transition is moved up by 0.99 eV, which makes the least direct gap 4.56 eV, as in HSE06. The band gap in HSE06 is 4.53 eV, and without phonons nothing is absorbed between the two.", "The transition across r²SCAN+rVV10's least direct gap, at M, is weak: its Kane energy 2|p|²/m is 0.26 eV, as a mean over polarisations (0.39 across c and 0.00 along c). That is summed over the 2 transitions within about 0.03 eV of the lowest. The first transition at that point whose mean Kane energy is 1 eV or more lies 0.75 eV higher.", "Up to 12 eV, the mean ε₂, smoothed by 0.1 eV, has 5 peaks, of which the lowest in energy and the most prominent are 2.8 at 4.9 eV, 2.8 at 5.4 eV, 3.0 at 6.7 eV and 5.1 at 10.2 eV.", "Spin–orbit coupling, which is left out, narrows the least direct gap by 0.14 eV, and may move the onsets by as much."]}, "run_times": {"this_property": ["HSE06 single point with band energies (18 atoms, 12 k-points, bands at 3 k-points): 24 s on 16 vCPUs (Intel Xeon).", "r²SCAN+rVV10 single point with independent-particle optics (18 atoms, 48 k-points, 172 bands, k·p interpolation between the k-points): 69 s on 4 vCPUs (Intel Xeon).", "r²SCAN+rVV10 single point with independent-particle optics (18 atoms, 48 k-points, 1 k-point for the optics, 54 empty bands): 33 s on 4 vCPUs (Intel Xeon).", "Together these used 13 vCPU-minutes."]}}